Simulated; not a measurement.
{"what": "the F 1s, Hf 4f, Ti 2p and O 1s XPS lines at a defect", "defect": "interstitial F", "place": "2.0 Å from the electrode's outer plane at interface 1", "stack": "monoclinic HfO₂(010) between TiN(001) electrodes", "series": ["XPS lines: Interstitial F, in a stack of monoclinic HfO₂(010) between TiN(001) electrodes, by its depth", "XPS lines: Interstitials at interface 1, in a stack of monoclinic HfO₂(010) between TiN(001) electrodes, by the element", "XPS lines: Interstitial F at the interface, for monoclinic HfO₂ between electrodes, by the electrode"], "model": "The clean cell has 288 atoms and an area of 107 Å², with sides of 10.6 and 10.7 Å. It repeats the electrode and the oxide with no vacuum, so it's a shorted capacitor with two interfaces, whose outer planes of metal are 21.5 Å apart. The electrode is 5 atomic planes of rock-salt TiN(001). It's strained by +2.5% and −3.0% in the plane, to fit the oxide, which has r²SCAN's lattice. The oxide has its exact formula, with no further oxygen for the electrode. From interface 1 to 2, its planes of 8 cations have 12, 12, 16, 16, 16, 16, 13 and 11 O atoms before, between and after them. The electrode has drawn O outwards, so that the oxide's outer layers are rebuilt and have O vacancies of their own. The learned potential PET-MAD annealed its faces from 2200 K, with springs that kept the electrode whole and the layers from mixing. r²SCAN took the lowest of 3 such stacks, tried 14 local disturbances on it (none of the last round lowered it by over 0.06 eV), and relaxed its atoms and period. It is one model, and a real interface has many structures. ", "method": "XPS binding energies by ΔSCF in VASP 6.6.1, with plane waves to 420 eV and PAW potentials, in the meta-GGA r²SCAN, the meta-GGA LAK and the GGA PBEsol, each self-consistent. A binding energy is the total energy with one core electron taken from one atom, less the ground state's, with the atoms held. The valence electrons relax about the hole. The hole is spherical and has no spin, and the other core electrons are frozen, so there are no multiplets, spin–orbit splittings, satellites or widths. The structures were relaxed beforehand in our DFT code's r²SCAN. The runs have the one k-point (¼, ¼, 0), 0.2 eV of Gaussian smearing and no spin. The electron goes to the Fermi level, so the cell stays neutral. The hole's periodic images are removed by this study's own model of a Gaussian charge between grounded plates, with the oxide's calculated optical permittivity. The metal's electrons screen the hole, partly on its own atom, whose gain is counted in the bands within about 1 eV of the Fermi level. Holes are made only in the metal and within about 5.5 Å of it, since in so small a cell a further one and its images can pull the oxide's conduction band down to the Fermi level. The defect has the lowest form that a search found near its site, from starts that were built by rule or proposed by learned potentials. It's named as it was built, and its bonds show what it became. Only a few of the added and near atoms have a hole. Most near ones were picked for a bond to an added atom or for the largest change of their potential in our DFT code, so they aren't typical. The Fermi level sets its charge. Its own images are removed by that model too, with the static permittivity and a charge that is fitted to the far atoms' levels. The PAW files are F, Hf_sv_GW, N, O and Ti_sv. Where mixing didn't settle, a run went on by direct minimisation, and any error from FEXCP is that first try's.", "known_errors": "Against measurements, this study's HSE06 values (r²SCAN's at metals) were off on average by 0.32 eV (28.4%) in 55 shifts of atoms at interfaces or defects (with the right sign in 50 of the 51 of 0.3 eV or more), 0.33 eV (12.1%) in 16 shifts between layers (with the right sign in 16 of the 16 of 0.3 eV or more) and 0.42 eV (42% of a typical shift of 1 eV) in 38 lines counted from another element's or from a metal's Fermi level. Our marks are 25% with nine right signs in ten for each of the first two groups, and 0.5 eV for the third. By those, the first misses. Without GeO₂'s values, whose miss led us to change Ge's PAW file, the first group was 0.29 eV (26.6%) off, and the first misses. 49 more measured values have no calculated one. A measured peak's assignment to a bonding is itself often inferred, and some were measured on another shell, as Ga's and Ge's 3d. Of the shifts in the first two groups, O's 12 were 0.50 eV (32.1%) off. As a test of the frozen core, HSE06's shifts between gas molecules were set against all-electron ΔSCF in PySCF: F 1s was, on average over 9 shifts, 0.05 eV (3%) off, mostly too large; Hf 4f was, on average over 3 shifts, 0.29 eV (21%) too large; Ti 2p was, in one shift, 0.29 eV (7%) too large; O 1s was, on average over 15 shifts, 0.02 eV (1%) off. The oxide's binding energies include this model's interface dipole, and are probably too high: against 18 measurements, such stacks' barriers for electrons in our DFT code's HSE06 were 0.8 eV off on average (25%) with oxidised interfaces and 1.3 eV (42%) with stoichiometric ones, mostly too low. In r²SCAN, in two stacks on Ru, a 4 × 4 mesh of k-points lowered the metal's line by 0.12 to 0.13 eV, which can be most of a metal atom's shift, and six of the oxide's by up to 0.06 eV (6% of a shift of 1 eV). In four stacks, twice the area moved eight of the oxide's lines by −0.07 to +0.12 eV. It raised most those whose hole draws part of an electron into the oxide, as happens where the barrier is low. ", "notes": ["With the defect, Hf131 lies 2.0 Å from its own site in the clean stack; the added F289 has taken the site of O139, which has moved by 2.3 Å; 14 bonds beyond the defect's own atoms have formed or broken, so the changes include a rearrangement of the stack.", "The electrode has drawn O outwards, so that the oxide's outer layers are rebuilt and have O vacancies of their own. ", "No value is given where the hole and its periodic images pull an empty level of the oxide down to the Fermi level, and so draw electrons from the metal, which sudden photoemission need not do. That is so in r²SCAN, LAK and PBEsol for Hf254 in the clean stack, Hf156 in the clean stack and Hf253 in the clean stack.", "A hole within 3.5 Å of the metal can take much of an electron from it. Its value is then that of this well-screened state, which lies up to about 1 eV under the poorly screened one, may hold only part of the line's intensity, and doesn't count in a mean line. That is so in r²SCAN, LAK and PBEsol for Hf131 in the clean stack and Hf131 with the defect."], "conventions": "A shift is positive where the binding energy is higher, and counts from a layer's mean line in the clean stack: Hf 4f and O 1s from that of the monoclinic HfO₂(010) and Ti 2p from that of the electrode. A mean line is that of the layer's regular inner atoms, with their mean initial state and the mean screening of up to three of them. In the oxide they are those 3 to 5.5 Å from the metal, which screens them more than it would a thick film, and so unevenly that this zero is uncertain by a few tenths of an eV. A shift's initial-state part is that of the core's Kohn–Sham level in the ground state, and its final-state part is the rest, which comes from how the hole is screened. Each binding energy is calculated as a difference from the same line in a gas, and put on an absolute scale by the measured F 1s at 694.23 eV in HF (as given in Huang, J. Chem. Theory Comput., 20, 7990, 2024), Ti 2p₃/₂ at 465.4 eV in TiCl₄ (as given in Kahk, Faraday Discuss., 236, 364, 2022) and O 1s at 539.9 eV in H₂O (as given in Huang, J. Chem. Theory Comput., 20, 7990, 2024). A shift uses no measured value. Bader charges are our DFT code's, in r²SCAN, without the hole. Atoms keep their numbers in the clean stack. A depth counts from the plane that divides two layers, which an interface's own atoms can lie on either side of. Added atoms follow the last. A change is an atom's binding energy with the defect, less its own in the clean stack. Places in Å count from the defect's centre, with z across the layers.", "mean_lines_of_the_clean_stack": [{"line": "Ti 2p", "layer": "electrode", "inner_atoms": 12, "of_which_a_hole_counts_in_the_mean": 1, "shift_eV": "the zero", "Ti 2p₃/₂ binding energy from the Fermi level, eV": {"r²SCAN": 455.09, "LAK": 454.97, "PBEsol": 455.52}, "standard_deviation_of_their_initial_state_shifts_in_PBEsol_eV": 0.02}, {"line": "Hf 4f", "layer": "monoclinic HfO₂(010)", "inner_atoms": 9, "of_which_a_hole_counts_in_the_mean": 0, "shift_eV": "the zero", "standard_deviation_of_their_initial_state_shifts_in_PBEsol_eV": 0.33}, {"line": "O 1s", "layer": "monoclinic HfO₂(010)", "inner_atoms": 25, "of_which_a_hole_counts_in_the_mean": 3, "shift_eV": "the zero", "O 1s binding energy from the Fermi level, eV": {"r²SCAN": 531.34, "LAK": 531.37, "PBEsol": 531.31}, "standard_deviation_of_their_initial_state_shifts_in_PBEsol_eV": 0.31, "part of the line that is screening by the other layers, in the continuum model, eV": -0.27}], "the_same_atoms_in_the_clean_stack": [{"atom": "Hf131", "place": "2.3 Å into the monoclinic HfO₂(010) from the electrode's outer plane at interface 1", "bonds_angstrom": {"O139": 1.91, "O143": 2.067, "O127": 2.096, "O148": 2.11, "N99": 2.17, "O121": 2.389}, "bader_charge": 2.52, "Hf 4f binding energy from the Fermi level, less that of gaseous HfF₄ from the vacuum, eV": {"r²SCAN": -9.02, "LAK": -8.85, "PBEsol": -9.03}, "its_gain_of_electrons_with_the_hole_in_r²SCAN": 0.51}, {"atom": "Ti120", "place": "in the electrode's outer plane at interface 1", "bonds_angstrom": {"N108": 2.002, "N90": 2.058, "N109": 2.088, "N117": 2.141, "O139": 2.155, "N99": 2.228}, "bader_charge": 1.89, "Ti 2p shift, eV": {"r²SCAN": 0.09, "LAK": 0.1, "PBEsol": 0.06}, "parts_of_PBEsol's_shift_eV": {"initial_state": 0.06, "final_state": 0.0}, "Ti 2p₃/₂ binding energy from the Fermi level, eV": {"r²SCAN": 455.18, "LAK": 455.07, "PBEsol": 455.58}}, {"atom": "O127", "place": "2.1 Å into the monoclinic HfO₂(010) from the electrode's outer plane at interface 1", "bonds_angstrom": {"Hf134": 2.066, "Hf131": 2.096, "Ti110": 2.195, "Hf135": 2.259}, "bader_charge": -1.37, "O 1s shift, eV": {"r²SCAN": 0.22, "LAK": 0.22, "PBEsol": 0.22}, "parts_of_PBEsol's_shift_eV": {"initial_state": 0.45, "final_state": -0.23}, "O 1s binding energy from the Fermi level, eV": {"r²SCAN": 531.55, "LAK": 531.59, "PBEsol": 531.54}, "its_gain_of_electrons_with_the_hole_in_r²SCAN": 0.0}], "with_the_defect": [{"place": "2.0 Å into the monoclinic HfO₂(010) from the electrode's outer plane at interface 1", "new_bonds_angstrom": {"N102–Hf136": 2.61, "Ti120–F289": 2.16, "Hf131–O151": 1.98, "Hf131–F289": 2.06, "Hf135–F289": 2.26, "O138–Hf153": 2.18, "O139–Hf153": 2.56, "O139–Hf160": 2.18, "O140–Hf158": 2.3, "O148–Hf159": 2.17}, "broken_bonds_angstrom": {"N99–Hf131": 3.88, "Ti120–O139": 4.5, "O121–Hf131": 4.14, "O127–Hf131": 3.8, "Hf136–O151": 2.89, "O148–Hf160": 3.99, "Hf153–O169": 2.99}, "atoms_with_a_hole": [{"atom": "F289", "which": "added", "place": "2.0 Å into the monoclinic HfO₂(010) from the electrode's outer plane at interface 1", "bonds_angstrom": {"Hf131": 2.064, "Ti120": 2.156, "Hf135": 2.264}, "bond_angles_degrees": [110, 113, 125], "bader_charge": -0.81, "F 1s binding energy from the Fermi level, eV": {"r²SCAN": 687.06, "LAK": 687.24, "PBEsol": 686.81}, "its_gain_of_electrons_with_the_hole_in_r²SCAN": 0.0}, {"atom": "Hf131", "which": "bonded to the added F", "place": "3.4 Å into the monoclinic HfO₂(010) from the electrode's outer plane at interface 1", "bonds_angstrom": {"O148": 1.939, "O151": 1.978, "O143": 2.013, "F289": 2.064, "O139": 2.084}, "bader_charge": 2.65, "Hf 4f binding energy from the Fermi level, less that of gaseous HfF₄ from the vacuum, eV": {"r²SCAN": -7.96, "LAK": -7.85, "PBEsol": -7.98}, "its_gain_of_electrons_with_the_hole_in_r²SCAN": 0.63, "change_eV": {"r²SCAN": 1.06, "LAK": 1.0, "PBEsol": 1.05}, "parts_of_PBEsol's_change_eV": {"initial_state": 0.82, "final_state": 0.23}}, {"atom": "Ti120", "which": "bonded to the added F", "place": "in the electrode's outer plane at interface 1", "bonds_angstrom": {"N90": 1.993, "N109": 2.085, "N108": 2.091, "N117": 2.107, "N99": 2.136, "F289": 2.156}, "bader_charge": 1.88, "Ti 2p shift, eV": {"r²SCAN": 0.02, "LAK": 0.03, "PBEsol": 0.0}, "parts_of_PBEsol's_shift_eV": {"initial_state": -0.03, "final_state": 0.03}, "Ti 2p₃/₂ binding energy from the Fermi level, eV": {"r²SCAN": 455.11, "LAK": 455.0, "PBEsol": 455.52}, "change_eV": {"r²SCAN": -0.07, "LAK": -0.07, "PBEsol": -0.06}, "parts_of_PBEsol's_change_eV": {"initial_state": -0.09, "final_state": 0.03}}, {"atom": "O127", "which": "3.0 Å from the defect's centre", "place": "2.0 Å into the monoclinic HfO₂(010) from the electrode's outer plane at interface 1", "bonds_angstrom": {"Hf134": 1.966, "Ti110": 2.084, "Hf135": 2.102}, "bond_angles_degrees": [98, 110, 150], "bader_charge": -1.32, "O 1s shift, eV": {"r²SCAN": -0.54, "LAK": -0.53, "PBEsol": -0.51}, "parts_of_PBEsol's_shift_eV": {"initial_state": -0.24, "final_state": -0.27}, "O 1s binding energy from the Fermi level, eV": {"r²SCAN": 530.79, "LAK": 530.84, "PBEsol": 530.8}, "its_gain_of_electrons_with_the_hole_in_r²SCAN": -0.01, "change_eV": {"r²SCAN": -0.76, "LAK": -0.75, "PBEsol": -0.74}, "parts_of_PBEsol's_change_eV": {"initial_state": -0.69, "final_state": -0.05}}], "near_atoms_angstrom": {"F289": [0.0, 0.0, 0.0], "Hf131": [-1.45, -0.58, 1.35], "Ti120": [-0.19, -0.08, -2.15], "Hf135": [2.05, -0.63, 0.73], "O139": [0.36, -1.22, 2.17], "O124": [2.21, 1.42, -0.01], "N117": [1.86, -0.54, -1.97], "N108": [0.1, 1.99, -2.05], "O127": [1.53, -2.54, 0.02], "N109": [-2.23, 0.31, -2.0], "N99": [-0.5, -2.19, -2.05], "O143": [-2.58, -1.73, 0.14], "O152": [2.19, 0.6, 2.4], "Ti119": [2.18, 1.47, -2.07], "O123": [-2.21, 2.54, 0.1], "O151": [-2.68, 0.7, 2.23], "Ti113": [-1.96, 2.36, -1.9]}, "PBEsol's initial-state changes of the near atoms' lines, with no hole, eV": {"Hf131 4f": 0.82, "Ti120 2p": -0.09, "Hf135 4f": 0.16, "O139 1s": 0.23, "O124 1s": -0.3, "N117 1s": 0.05, "N108 1s": -0.05, "O127 1s": -0.69, "N109 1s": 0.02, "N99 1s": -0.34, "O143 1s": 0.15, "O152 1s": -0.15, "Ti119 2p": 0.05, "O123 1s": 0.11, "O151 1s": 0.71, "Ti113 2p": -0.03}}], "agreement_of_the_functionals_on_the_changes": {"margin": 0.1, "all methods": {"on_each_atom's_sign": {"agree": 2, "disagree": 0, "too_close_to_tell": 1}, "on_each_pair's_order": {"agree": 3, "disagree": 0}}, "LAK against r²SCAN": {"on_each_atom's_sign": {"agree": 2, "disagree": 0, "too_close_to_tell": 1}, "on_each_pair's_order": {"agree": 3, "disagree": 0}, "mean_difference": -0.0167, "mean_absolute_difference_as_percent_of_the_mean_size": 3.7, "mean_absolute_difference_in_changes_between_atoms_as_percent_of_their_mean_size": 3.8}, "PBEsol against r²SCAN": {"on_each_atom's_sign": {"agree": 2, "disagree": 0, "too_close_to_tell": 1}, "on_each_pair's_order": {"agree": 3, "disagree": 0}, "mean_difference": 0.00667, "mean_absolute_difference_as_percent_of_the_mean_size": 2.1, "mean_absolute_difference_in_changes_between_atoms_as_percent_of_their_mean_size": 1.6}}, "median minutes for one hole on 32 CPUs, with each functional starting from the last one's orbitals": {"PBEsol": 15.3, "r²SCAN": 13.9, "LAK": 18.6}, "run_times": ["single points of the ground state in VASP, in PBEsol, then r²SCAN, then LAK, 2 runs (288 to 289 atoms): 3,438 to 6,211 s each on 32 vCPUs (AMD EPYC).", "single points with a core hole in VASP, in PBEsol, then r²SCAN, then LAK, 14 runs (288 to 289 atoms): 2,114 to 11,278 s each on 32 vCPUs (AMD EPYC, Intel Xeon)."]}